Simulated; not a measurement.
{"formula": "Li2CO3", "space_group": "C2/c", "property": "relaxed structure and ground state", "method": {"name": "BLYP", "program": "dft", "in_general": "The crystal is relaxed with density functional theory in a plane-wave PAW code, using BLYP, a GGA functional, with spin. DFT starts from a learned potential's guess (PET-MAD or PET-OMat) where that lies near the starting structure, and from the starting structure too where the guess goes far. A few collinear magnetic orders are tried wherever a moment survives, and the relaxation keeps the starting symmetry unless such an order lowers it. All this is at 0 K, for perfectly ordered crystals, without zero-point energy, spin–orbit coupling, a Hubbard U or long-range dispersion forces."}, "structure": {"cell": {"a": 8.385, "b": 5.021, "c": 6.431, "beta": 114.16}, "sites": [["Li", "8f", 0.1989, 0.0512, 0.3399], ["C", "4e", 0, 0.5662, 0.25], ["O", "4e", 0, 0.8221, 0.25], ["O", "8f", 0.1476, 0.436, 0.3153]], "relaxed_in": "BLYP", "starting_structure": "a measured one from the Crystallography Open Database", "before_relaxation": {"space_group": "C2/c", "cell": {"a": 8.353, "b": 4.974, "c": 6.189, "beta": 114.68}, "sites": [["Li", "8f", 0.1955, 0.0557, 0.3312], ["C", "4e", 0, 0.5676, 0.25], ["O", "4e", 0, 0.8231, 0.25], ["O", "8f", 0.1468, 0.4366, 0.3136]]}}, "values": {"volume_Å3_per_atom": 10.29, "density_g_per_cm3": 1.99, "formation_energy_eV_per_atom": -1.996, "band_gap_eV": 5.13, "least_direct_gap_eV": 5.28, "magnetic_order": "none"}, "measured": ["Measured at an unlisted temperature: a = 8.353 Å, b = 4.974 Å, c = 6.189 Å and β = 114.68° (Idemoto et al., Journal of Physics and Chemistry of Solids, 1998; COD 9009642). The relaxed volume is 5.7% larger. In the measured cell, the relaxed fractional coordinates put every atom within 0.06 Å of its measured place."], "notes_on_the_results": {"notes": ["Relaxed Li₂CO₃: space group C2/c, 12 atoms in the primitive cell, 10.29 Å³ per atom, 1.99 g/cm³", "Neighbours: Li has 4 O at 1.91 to 2.06 Å [LiO₄ tetrahedron, angles 94 to 116°]. C has 3 O (1 at 1.28 and 2 at 1.31 Å). O1 has 1 C at 1.28 Å and 2 Li at 1.91 Å. O2 has 1 C at 1.31 Å and 3 Li (1 at 1.97, 1 at 2.01 and 1 at 2.06 Å). The shortest Li–Li distance is 2.74 Å.", "Formation energy: −1.996 eV per atom, from bcc Li (space group Im-3m), graphite (space group P6_3/mmc) and O₂ molecules.", "Magnetism: no moments survive from a start with parallel spins.", "Band gap (BLYP): 5.13 eV, indirect, from a point near k = (0, 0.71, 0) to a point near k = (0.32, 0, −0.12). The least direct gap is 5.28 eV, at a point near k = (0.42, 0, −0.21). Here k is in the reciprocal axes of the conventional cell."]}, "run_times": {"this_calculation": ["BLYP single point, 2 runs (12 atoms): 4 s (312 k-points) and 13 s (72 k-points, spin-polarised) on 4 vCPUs.", "BLYP relaxation (12 atoms, 72 k-points, 11 steps): 14 s on 4 vCPUs (AMD EPYC).", "BLYP single point with band energies, 2 runs (12 atoms, 75 k-points): 2 s (bands at 28 k-points) and 4 s (bands at 140 k-points) on 4 vCPUs (AMD EPYC).", "Together these used 2.5 vCPU-minutes."]}}